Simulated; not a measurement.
{"formula": "MgAg14Ge", "space_group": "Amm2", "property": "Bader charges", "method": {"name": "r²SCAN, with Bader's analysis of the density", "program": "our DFT code", "known_error": "In our tests on over 100 crystals, our DFT code's and VASP's mean charges of an element differed by 0.01 e in the median, and by about 0.3 e at most, in perchlorates, where our DFT code's match a calculation with all the electrons."}, "notes": ["Sites are numbered by element in the order of the structure's list, and are given only where an element's atoms differ by 0.05 e or more.", "A Bader charge is not an oxidation state: in a salt it's usually smaller, and in an alloy it also counts how the atoms share the space.", "Our own script averages the atoms' charges, and gives any maximum of the density on a bond between two like atoms of a non-metal or metalloid to those atoms.", "Electrons between the atoms, as in an electride, count as an atom's unless the density has a maximum there."], "structure": {"cell": {"a": 9.479, "b": 5.813, "c": 10.084}, "sites": [["Mg", "2a", 0, 0, 0], ["Ag", "2b", 0.5, 0, 0.1672], ["Ag", "2b", 0.5, 0, 0.6661], ["Ag", "4c", 0.2495, 0, 0.3335], ["Ag", "4c", 0.2517, 0, 0.8333], ["Ag", "4d", 0, 0.2494, 0.7513], ["Ag", "4e", 0.5, 0.2495, 0.4169], ["Ag", "8f", 0.2498, 0.2487, 0.0832], ["Ge", "2a", 0, 0, 0.5042]], "relaxed_in": "r²SCAN", "starting_structure": "a calculated one from the Alexandria database"}, "values": {"mean_charges_e": {"Mg": 1.58, "Ag": -0.09, "Ge": -0.32}, "charges_of_unlike_sites_e": {"Ag1": 0.0, "Ag2": -0.02, "Ag3": 0.01, "Ag4": -0.13, "Ag5": -0.25, "Ag6": 0.0, "Ag7": -0.12}, "mean_basin_volumes_Å3": {"Mg": 6.1, "Ag": 18.0, "Ge": 20.1}}, "ground_state": {"method": "r²SCAN", "program": "our DFT code", "energy_above_hull_meV_per_atom": 35, "magnetic_order": "none"}, "run_times": {"this_property": ["Our DFT code, r²SCAN single point with Bader charges (16 atoms, 864 k-points): 3.3 min on 16 vCPUs (Intel Xeon)."]}}